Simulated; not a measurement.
{"formula": "C8H6BrN3O2", "space_group": "P-1", "property": "spin–orbit splittings at the band edges", "method": {"name": "r²SCAN with spin–orbit coupling", "program": "dft", "known_error": "In our tests on 11 semiconductors with no atom heavier than tellurium, r²SCAN's split-off energies were typically 5% under the measured ones (in Carrier and Wei, arXiv:cond-mat/0403409), while its gaps are usually too narrow, and its spin splittings have had only one test against measurement (Sakano et al., arXiv:1205.3005)."}, "notes": ["The bands, and so the gap, were made self-consistent with spin–orbit coupling, with no atom moved.", "The crystal has an inversion, which with time reversal keeps every level twofold, so no band's spins are split.", "Coordinates of k are in the reciprocal axes of the conventional cell.", "The remaining notes are on the crystal's structure and ground state.", "In a crystal of molecules, the gap in r²SCAN+rVV10 was typically 35 to 45% narrower than by G₀W₀ in our tests."], "structure": {"cell": {"a": 4.651, "b": 9.473, "c": 9.655, "alpha": 82.43, "beta": 87.23, "gamma": 91.98}, "sites": [["C", "2i", 0.0151, 0.2541, 0.4889], ["C", "2i", 0.066, 0.5749, 0.7546], ["C", "2i", 0.0981, 0.0258, 0.8372], ["C", "2i", 0.1367, 0.3211, 0.2498], ["C", "2i", 0.165, 0.0842, 0.6884], ["C", "2i", 0.1897, 0.6402, 0.5252], ["C", "2i", 0.1852, 0.2313, 0.3732], ["C", "2i", 0.2299, 0.739, 0.2996], ["H", "2i", 0.1287, 1.0075, 0.145], ["H", "2i", 0.0975, 0.5048, 0.8503], ["H", "2i", 0.1367, 0.1088, 0.9032], ["H", "2i", 0.2359, 0.937, 0.8645], ["H", "2i", 0.3447, 0.1503, 0.3774], ["H", "2i", 0.4941, 0.5704, 0.3747], ["O", "2i", 0.3087, 0.7632, 0.1769], ["O", "2i", 0.3585, 0.0452, 0.6154], ["N", "2i", 0.0081, 0.807, 0.3708], ["N", "2i", 0.2322, 0.5552, 0.6414], ["N", "2i", 0.3339, 0.6392, 0.3984], ["Br", "2i", 0.3545, 0.3031, 0.0826]], "relaxed_in": "r²SCAN+rVV10", "starting_structure": "a measured one from the Crystallography Open Database"}, "values": {"r²SCAN_gap_without_the_coupling_eV": 2.99, "r²SCAN_gap_with_the_coupling_eV": 2.99, "valence_top_at": "zone-boundary point k = (0.5, 0, 0)", "conduction_bottom_at": "near k = (0, 0.5, 0.33)", "valence_spin_splitting_meV": 0, "valence_spin_splitting_coefficient_α_eV_Å": 0, "conduction_spin_splitting_meV": 0, "conduction_spin_splitting_coefficient_α_eV_Å": 0}, "ground_state": {"method": "r²SCAN+rVV10", "program": "dft", "energy_above_hull_meV_per_atom": 235, "magnetic_order": "none"}, "notes_on_the_results": {"notes": ["Without the coupling, neither edge is a threefold level that lies clear of the other bands, so no split-off energy is given.", "The remaining notes are on the crystal's structure and ground state.", "Its volume ends 7% smaller than in the measured structure from which it began. The calculation leaves out thermal and zero-point expansion."]}, "run_times": {"this_property": ["r²SCAN single point, 2 runs (40 atoms): 10 s (24 k-points) and 27 s (90 k-points) on 16 vCPUs (Intel Xeon).", "r²SCAN single point with band energies, 3 runs (40 atoms, 24 k-points): from 12 s (bands at 15 k-points) to 19 s (bands at 102 k-points) on 16 vCPUs (Intel Xeon), summing to 49 s.", "r²SCAN+SOC single point with band energies (40 atoms, 24 k-points, with a search for the band edges over many further k-points): 44 s on 16 vCPUs (Intel Xeon).", "Together these used 35 vCPU-minutes."]}}